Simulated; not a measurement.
{"formula": "Ba5(AsO4)2(SO4)S", "space_group": "Pm", "property": "electric field gradients and quadrupole couplings", "method": {"name": "r²SCAN", "program": "dft", "known_error": "In our tests on 74 crystals, 83 quadrupole couplings of various elements lay typically 10% from the measured ones, and within 25% four times in five, though small ones can be far off."}, "notes": ["The gradients are for atoms at rest. Vzz is the tensor's principal value of largest size. A coupling is the size of eQVzz/h, for the isotope's tabulated quadrupole moment Q (Stone, IAEA, INDC(NDS)-0833, 2021). A site's number counts its element's sites in the structure's order.", "The remaining notes are on the crystal's structure and ground state.", "The gap in r²SCAN is typically 20 to 30% too narrow, by our tests."], "caution": "Some of these results are doubtful; see the notes after them.", "structure": {"cell": {"a": 10.541, "b": 7.735, "c": 10.565, "beta": 119.77}, "sites": [["Ba", "1a", 0, 0, 0], ["Ba", "1a", 0.2151, 0, 0.4712], ["Ba", "1a", 0.463, 0, 0.2425], ["Ba", "1b", 0.2358, 0.5, 0.0109], ["Ba", "1b", 0.462, 0.5, 0.4745], ["Ba", "1b", 0.9797, 0.5, 0.2204], ["Ba", "2c", 0.5622, 0.252, 0.9148], ["Ba", "2c", 0.892, 0.2477, 0.5729], ["As", "1a", 0.2636, 0, 0.8573], ["As", "1a", 0.8141, 0, 0.201], ["As", "1b", 0.6473, 0.5, 0.2804], ["As", "1b", 0.8492, 0.5, 0.8233], ["S", "1a", 0.6066, 0, 0.6574], ["S", "1b", 0.1924, 0.5, 0.6194], ["S", "2c", 0.2289, 0.25, 0.2476], ["O", "1a", 0.0802, 0, 0.7445], ["O", "1a", 0.3555, 0, 0.7626], ["O", "1a", 0.6288, 0, 0.1183], ["O", "1a", 0.6953, 0, 0.8196], ["O", "1a", 0.7046, 0, 0.5936], ["O", "1a", 0.8978, 0, 0.386], ["O", "1b", 0.118, 0.5, 0.7082], ["O", "1b", 0.3539, 0.5, 0.7161], ["O", "1b", 0.5705, 0.5, 0.0964], ["O", "1b", 0.7383, 0.5, 0.8968], ["O", "1b", 0.7522, 0.5, 0.6382], ["O", "1b", 0.8333, 0.5, 0.3671], ["O", "2c", 0.1464, 0.3433, 0.5269], ["O", "2c", 0.3193, 0.1779, 0.9646], ["O", "2c", 0.5135, 0.1567, 0.6105], ["O", "2c", 0.5981, 0.3218, 0.3386], ["O", "2c", 0.8579, 0.1772, 0.137], ["O", "2c", 0.9577, 0.3229, 0.8715]], "relaxed_in": "r²SCAN", "starting_structure": "a calculated one from the Materials Project"}, "values": {"sites": {"Ba1": {"Vzz_1e21_V_per_m2": -10.5, "asymmetry": 0.93, "isotope": "137Ba", "quadrupole_coupling_size_MHz": 59.9, "highest_NQR_line_MHz": 34.0}, "Ba2": {"Vzz_1e21_V_per_m2": 9.54, "asymmetry": 0.72, "isotope": "137Ba", "quadrupole_coupling_size_MHz": 54.4, "highest_NQR_line_MHz": 29.5}, "Ba3": {"Vzz_1e21_V_per_m2": 14.3, "asymmetry": 0.13, "isotope": "137Ba", "quadrupole_coupling_size_MHz": 81.4, "highest_NQR_line_MHz": 40.8}, "Ba4": {"Vzz_1e21_V_per_m2": -10.3, "asymmetry": 0.94, "isotope": "137Ba", "quadrupole_coupling_size_MHz": 58.9, "highest_NQR_line_MHz": 33.5}, "Ba5": {"Vzz_1e21_V_per_m2": 12.1, "asymmetry": 0.61, "isotope": "137Ba", "quadrupole_coupling_size_MHz": 69.1, "highest_NQR_line_MHz": 36.7}, "Ba6": {"Vzz_1e21_V_per_m2": 13.8, "asymmetry": 0.34, "isotope": "137Ba", "quadrupole_coupling_size_MHz": 78.9, "highest_NQR_line_MHz": 40.2}, "Ba7": {"Vzz_1e21_V_per_m2": -5.95, "asymmetry": 0.6, "isotope": "137Ba", "quadrupole_coupling_size_MHz": 34.0, "highest_NQR_line_MHz": 18.0}, "Ba8": {"Vzz_1e21_V_per_m2": 8.51, "asymmetry": 0.68, "isotope": "137Ba", "quadrupole_coupling_size_MHz": 48.5, "highest_NQR_line_MHz": 26.1}, "As1": {"Vzz_1e21_V_per_m2": 1.61, "asymmetry": 0.66, "Vzz_axis": "towards a neighbouring O", "isotope": "75As", "quadrupole_coupling_size_MHz": 12.1, "highest_NQR_line_MHz": 6.49}, "As2": {"Vzz_1e21_V_per_m2": 1.49, "asymmetry": 0.61, "Vzz_axis": "along a", "isotope": "75As", "quadrupole_coupling_size_MHz": 11.2, "highest_NQR_line_MHz": 5.92}, "As3": {"Vzz_1e21_V_per_m2": 1.46, "asymmetry": 0.85, "Vzz_axis": "at 65° to its shortest bond (to O)", "isotope": "75As", "quadrupole_coupling_size_MHz": 11.0, "highest_NQR_line_MHz": 6.11}, "As4": {"Vzz_1e21_V_per_m2": 1.39, "asymmetry": 0.29, "Vzz_axis": "towards a neighbouring O", "isotope": "75As", "quadrupole_coupling_size_MHz": 10.4, "highest_NQR_line_MHz": 5.3}, "S1": {"Vzz_1e21_V_per_m2": -0.59, "asymmetry": 0.53, "isotope": "33S", "quadrupole_coupling_size_MHz": 0.996, "highest_NQR_line_MHz": 0.521}, "S2": {"Vzz_1e21_V_per_m2": -0.7, "asymmetry": 0.56, "isotope": "33S", "quadrupole_coupling_size_MHz": 1.17, "highest_NQR_line_MHz": 0.613}, "S3": {"Vzz_1e21_V_per_m2": -0.41, "asymmetry": 0.81, "isotope": "33S", "quadrupole_coupling_size_MHz": 0.691, "highest_NQR_line_MHz": 0.381}, "O1": {"Vzz_1e21_V_per_m2": 12.2, "asymmetry": 0.15, "isotope": "17O", "quadrupole_coupling_size_MHz": 7.54, "highest_NQR_line_MHz": 2.25}, "O2": {"Vzz_1e21_V_per_m2": 11.4, "asymmetry": 0.08, "isotope": "17O", "quadrupole_coupling_size_MHz": 7.05, "highest_NQR_line_MHz": 2.11}, "O3": {"Vzz_1e21_V_per_m2": 11.5, "asymmetry": 0.11, "isotope": "17O", "quadrupole_coupling_size_MHz": 7.09, "highest_NQR_line_MHz": 2.12}, "O4": {"Vzz_1e21_V_per_m2": 13.2, "asymmetry": 0.08, "isotope": "17O", "quadrupole_coupling_size_MHz": 8.19, "highest_NQR_line_MHz": 2.45}, "O5": {"Vzz_1e21_V_per_m2": 13.5, "asymmetry": 0.08, "isotope": "17O", "quadrupole_coupling_size_MHz": 8.37, "highest_NQR_line_MHz": 2.51}, "O6": {"Vzz_1e21_V_per_m2": 12.2, "asymmetry": 0.16, "isotope": "17O", "quadrupole_coupling_size_MHz": 7.57, "highest_NQR_line_MHz": 2.26}, "O7": {"Vzz_1e21_V_per_m2": 13.2, "asymmetry": 0.1, "isotope": "17O", "quadrupole_coupling_size_MHz": 8.2, "highest_NQR_line_MHz": 2.46}, "O8": {"Vzz_1e21_V_per_m2": 13.5, "asymmetry": 0.1, "isotope": "17O", "quadrupole_coupling_size_MHz": 8.36, "highest_NQR_line_MHz": 2.5}, "O9": {"Vzz_1e21_V_per_m2": 12.2, "asymmetry": 0.15, "isotope": "17O", "quadrupole_coupling_size_MHz": 7.57, "highest_NQR_line_MHz": 2.26}, "O10": {"Vzz_1e21_V_per_m2": 12.3, "asymmetry": 0.15, "isotope": "17O", "quadrupole_coupling_size_MHz": 7.59, "highest_NQR_line_MHz": 2.27}, "O11": {"Vzz_1e21_V_per_m2": 11.3, "asymmetry": 0.09, "isotope": "17O", "quadrupole_coupling_size_MHz": 6.97, "highest_NQR_line_MHz": 2.09}, "O12": {"Vzz_1e21_V_per_m2": 11.6, "asymmetry": 0.08, "isotope": "17O", "quadrupole_coupling_size_MHz": 7.16, "highest_NQR_line_MHz": 2.14}, "O13": {"Vzz_1e21_V_per_m2": 13.3, "asymmetry": 0.04, "isotope": "17O", "quadrupole_coupling_size_MHz": 8.21, "highest_NQR_line_MHz": 2.46}, "O14": {"Vzz_1e21_V_per_m2": 12.0, "asymmetry": 0.08, "isotope": "17O", "quadrupole_coupling_size_MHz": 7.46, "highest_NQR_line_MHz": 2.23}, "O15": {"Vzz_1e21_V_per_m2": 13.3, "asymmetry": 0.05, "isotope": "17O", "quadrupole_coupling_size_MHz": 8.24, "highest_NQR_line_MHz": 2.47}, "O16": {"Vzz_1e21_V_per_m2": 12.2, "asymmetry": 0.1, "isotope": "17O", "quadrupole_coupling_size_MHz": 7.53, "highest_NQR_line_MHz": 2.25}, "O17": {"Vzz_1e21_V_per_m2": 11.9, "asymmetry": 0.04, "isotope": "17O", "quadrupole_coupling_size_MHz": 7.39, "highest_NQR_line_MHz": 2.22}, "O18": {"Vzz_1e21_V_per_m2": 11.9, "asymmetry": 0.06, "isotope": "17O", "quadrupole_coupling_size_MHz": 7.38, "highest_NQR_line_MHz": 2.21}}}, "ground_state": {"method": "r²SCAN", "program": "dft", "energy_above_hull_meV_per_atom": 16, "magnetic_order": "none"}, "notes_on_the_results": {"notes": ["By Löwdin's projections, As1's p orbital along the axis of Vzz holds 0.69 electrons, and the two across it 0.68 each on average; As2's p orbital along the axis of Vzz holds 0.68 electrons, and the two across it 0.68 each on average; As3's p orbital along the axis of Vzz holds 0.68 electrons, and the two across it 0.68 each on average. These counts move charge from anions to cations, so they compare only between sites with like neighbours, and to about 0.03 electron. In our tests an imbalance of under 0.2 electron followed the gradient poorly.", "Where the asymmetry is near 1, Vzz's sign and axis say little."]}, "run_times": {"this_property": ["r²SCAN single point with electric field gradients (42 atoms, 48 k-points): 31 s on 16 vCPUs (AMD EPYC).", "r²SCAN single point (42 atoms, 48 k-points): 55 s on 16 vCPUs (AMD EPYC).", "Together these used 23 vCPU-minutes."]}}